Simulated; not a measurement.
{"formula": "BaSn4", "space_group": "Cmcm", "property": "electric field gradients and quadrupole couplings", "method": {"name": "r²SCAN", "program": "dft", "known_error": "In our tests on 74 crystals, 83 quadrupole couplings of various elements lay typically 10% from the measured ones, and within 25% four times in five, though small ones can be far off."}, "notes": ["The gradients are for atoms at rest. Vzz is the tensor's principal value of largest size. A coupling is the size of eQVzz/h, for the isotope's tabulated quadrupole moment Q (Stone, IAEA, INDC(NDS)-0833, 2021). A site's number counts its element's sites in the structure's order.", "Spin–orbit coupling is left out, which can move the gradients at and beside Sn. In our tests it moved some heavy elements' by next to nothing, and Bi's in Bi₂Se₃ by over half.", "The remaining notes are on the crystal's structure and ground state.", "r²SCAN puts grey tin, the reference for Sn, about 0.1 eV per atom too far below white tin, the metal (against the real difference in Mehl et al., arXiv:2010.07168). So a metal's formation energy can be about 0.1 eV too high for each Sn atom, as our fit to measured intermetallics also finds, with a wide scatter. That changes its energy above the hull only where elemental Sn is a competing phase."], "caution": "Some of these results are doubtful; see the notes after them.", "values": {"sites": {"Ba": {"Vzz_1e21_V_per_m2": -0.61, "asymmetry": 0.03, "Vzz_axis": "along c (towards a neighbouring Sn)", "isotope": "137Ba", "quadrupole_coupling_size_MHz": 3.49, "highest_NQR_line_MHz": 1.74}, "Sn1": {"Vzz_1e21_V_per_m2": 15.4, "asymmetry": 0.19}, "Sn2": {"Vzz_1e21_V_per_m2": -6.73, "asymmetry": 0.91}, "Sn3": {"Vzz_1e21_V_per_m2": -12.0, "asymmetry": 0.31}}}, "structure": {"cell": {"a": 4.64, "b": 17.708, "c": 7.469}, "sites": [["Ba", "4c", 0, 0.3879, 0.25], ["Sn", "4a", 0, 0, 0], ["Sn", "4c", 0, 0.5912, 0.25], ["Sn", "8f", 0, 0.1943, 0.0563]], "relaxed_in": "r²SCAN", "starting_structure": "a calculated one from the Alexandria database"}, "ground_state": {"method": "r²SCAN", "program": "dft", "energy_above_hull_meV_per_atom": 97, "magnetic_order": "none"}, "notes_on_the_results": {"notes": ["At Ba, a coarser mesh of k-points changes the gradient by 9%.", "At Sn1, Sn2 and Sn3, a coarser mesh of k-points may change the gradient by up to a quarter, or by 0.04 × 10²¹ V/m² where it is small.", "Where the asymmetry is near 1, Vzz's sign and axis say little."]}, "run_times": {"this_property": ["r²SCAN single point with electric field gradients, 2 runs (10 atoms): 19 s (756 k-points) and 27 s (1,296 k-points) on 16 vCPUs (AMD EPYC)."]}}